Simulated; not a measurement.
{"reaction": "Mo(NtBu)2(StBu)2 + SiH4 → Mo(NtBu)2H(StBu) + SiH3(StBu)", "what": "Exchange of StBu in bis(tert-butanethiolato)bis(tert-butylimido)molybdenum with SiH4, giving the hydride and SiH3–StBu, in the gas", "ligands": {"NtBu": "tert-butylimido", "StBu": "tert-butanethiolato"}, "about": "Each species is calculated as one uncharged molecule in vacuum, in its lowest form found, whatever its form in a real solid, liquid or vapour. Molecules are chosen to fill series, and some have never been made.", "series": ["Exchange of StBu in Mo(NtBu)2(StBu)2 with a co-reactant, in the gas"], "method": {"program": "The DFT code, in Gaussian basis sets, with all electrons and scalar relativity (X2C).", "structures": "Shapes, conformers and spins were searched with the learned potential OrbMol-v2. The lowest few of each spin were then relaxed in PBE0-D3(BJ), which also gave the harmonic vibrations. That used x2c-TZVPPall on C and H, and the energies' basis on other atoms.", "energies": "Single points on those structures, each with a search for lower electronic states, in x2c-TZVPPall (quadruple zeta from K on) with added diffuse functions, and with no counterpoise correction. Open shells are unrestricted, and so is a singlet where that lowers it. Each species has the spin that is lowest in ωB97M-V, which is the main method. ωB97M(2) is a double hybrid.", "thermal_terms": "An ideal gas at 1 bar, of rigid rotors with PBE0-D3(BJ)'s unscaled harmonic vibrations. The entropy of modes under about 100 cm⁻¹ is damped by Grimme's formula. Only one conformer counts, so entropies and free energies of floppy molecules are rough. All the methods share these terms, and the spin–orbit shift.", "charges_and_bond_orders": "Intrinsic charges and spin populations come from the DFT code's own form of intrinsic atomic orbitals, and bond orders are Wiberg–Mayer indices in similar orbitals.", "spin_orbit_coupling": "Its shift is that of self-consistent two-component PBE0, in a triple-zeta basis with spin–orbit core potentials on heavy atoms. A light degenerate radical has its first-order lowering instead, and a free F, Cl or Br atom has its hydride's shift plus that lowering (an atom's from the DFT code's built-in PBE atom)."}, "check_against_measurements": "This reaction counts as unchecked, as the check had too few cases like it. On 30 measured exchange enthalpies (nearly all the mean, per ligand, of replacing all of a centre's halides, methyls or hydrides with HF or water), ωB97M-V is off by a mean of 5 kJ/mol (11%), and passes the marks that were set beforehand.", "check_of_the_search": "Of 139 random reactions that were searched again, with 2.5 times the effort and other random starts, 0 of 263 species and 2 of 32 saddles came out over 4 kJ/mol lower. The largest fall in a barrier was 41 kJ/mol (13%). The reaction enthalpies moved by a mean of 0.1 kJ/mol (0.04%). That leaves out 1 whose repeat hadn't ended.", "products_less_reactants": {"enthalpy_at_298_K_kJ_per_mol": {"ωB97M-V": 55.0, "PBE0-D3(BJ)": 64.3, "r²SCAN-D4": 66.9, "ωB97M(2)": 71.2}, "agreement": "The 4 values agree on its sign. They span 16 kJ/mol, or 30% of ωB97M-V's.", "its_parts_kJ_per_mol": {"ωB97M-V electronic energy": 56.3, "spin–orbit shift": 0.0, "PBE0-D3(BJ) zero-point energy": 2.0, "heating to 298 K": -3.3}, "PBE0-D3(BJ)_entropy_at_298_K_J_per_mol_K": 61, "ωB97M-V_Gibbs_energy_at_1_bar_kJ_per_mol": {"298 K": 37, "500 K": 22, "700 K": 8}, "D3(BJ)_dispersion's_part_of_PBE0's_value_kJ_per_mol": 20.7}, "barrier": {"path": "One step, in the reactant's spin, in which one molecule of silane passes a hydrogen to the centre and takes the ligand, through a four-membered ring. No other mechanism was searched, and one may be faster.", "search": "It's the lowest found in 56 tries with the learned potential OrbMol-v2, refined in PBE0-D3(BJ). Only the potential's own saddle, which lies close by, was followed downhill to both sides.", "check_against_measurements": "This kind of step is unchecked, as the check had no such case. A check on 9 measured activation energies (of β-hydride elimination from alkyls of B, Al and Ga, and of the decay of SiH4, Si2H6 and GeH4) missed its marks, as only 5 gave a saddle in PBE0. With ωB97M-V added for such saddles, 9 of the same cases give one, and ωB97M-V is off by a mean of 10 kJ/mol (6.3%), and most on Si2H6, whose saddle lies under its products. Its changes between like molecules are 83% off, and too few are clear for a verdict.", "from_the_separate_reactants_to_the_saddle_without_tunnelling": {"enthalpy_at_298_K_kJ_per_mol": {"ωB97M-V": 90.4, "PBE0-D3(BJ)": 75.9, "r²SCAN-D4": 88.2, "ωB97M(2)": 92.7}, "agreement": "The 4 values agree on its sign. They span 17 kJ/mol, or 19% of ωB97M-V's.", "its_parts_kJ_per_mol": {"ωB97M-V electronic energy": 88.2, "spin–orbit shift": 0.1, "PBE0-D3(BJ) zero-point energy": 6.3, "heating to 298 K": -4.1}, "PBE0-D3(BJ)_entropy_at_298_K_J_per_mol_K": -157, "ωB97M-V_Gibbs_energy_at_1_bar_kJ_per_mol": {"298 K": 137, "500 K": 169, "700 K": 200}, "D3(BJ)_dispersion's_part_of_PBE0's_value_kJ_per_mol": -29.6}, "saddle_in_PBE0-D3(BJ)": {"imaginary_wavenumber_cm⁻¹": 234, "breaking": [{"bond": "Si–H", "length_Å": 1.673, "order": 0.48}, {"bond": "Mo–S", "length_Å": 2.509, "order": 0.54}], "forming": [{"bond": "Mo–H", "length_Å": 1.88, "order": 0.28}, {"bond": "S–Si", "length_Å": 2.352, "order": 0.57}], "moving_hydrogen's_intrinsic_charge_e": -0.25, "centre's_intrinsic_charge_e": 1.11, "atoms_Å": "Mo 0.000 0.000 0.000; C 3.101 1.789 -1.877; C 1.594 1.704 -2.116; C 1.296 1.182 -3.520; C 0.966 3.086 -1.924; N 0.999 0.833 -1.146; H 3.576 0.816 -2.005; H 3.299 2.139 -0.863; H 3.557 2.487 -2.581; H 1.740 1.842 -4.268; H 0.219 1.142 -3.688; H 1.702 0.180 -3.661; H 1.415 3.795 -2.624; H -0.109 3.047 -2.101; H 1.126 3.441 -0.906; C -2.352 -1.004 -2.685; C -2.705 -0.114 -1.495; C -2.884 1.333 -1.945; C -3.972 -0.625 -0.812; N -1.626 -0.181 -0.549; H -1.435 -0.653 -3.161; H -2.195 -2.033 -2.360; H -3.159 -0.988 -3.420; H -3.724 1.410 -2.638; H -1.982 1.685 -2.447; H -3.073 1.982 -1.089; H -4.233 0.004 0.039; H -4.808 -0.619 -1.515; H -3.825 -1.645 -0.454; C 3.163 -1.650 0.584; C 2.493 -2.545 -0.443; C 2.892 -2.142 -1.852; C 2.834 -4.007 -0.200; S 0.642 -2.399 -0.360; H 4.249 -1.750 0.498; H 2.912 -0.599 0.428; H 2.891 -1.925 1.606; H 2.425 -2.792 -2.592; H 3.977 -2.221 -1.961; H 2.597 -1.115 -2.058; H 2.340 -4.651 -0.930; H 3.914 -4.142 -0.301; H 2.540 -4.330 0.798; C -0.967 2.920 3.717; C -1.318 1.810 2.733; C -1.397 0.480 3.461; C -2.642 2.113 2.050; S 0.034 1.861 1.475; H -0.878 3.882 3.208; H -0.023 2.711 4.221; H -1.753 3.003 4.473; H -0.434 0.200 3.887; H -1.724 -0.318 2.794; H -2.126 0.553 4.274; H -3.448 2.136 2.790; H -2.609 3.080 1.545; H -2.875 1.345 1.313; Si 0.207 -2.468 1.951; H 0.229 -0.817 1.678; H 0.619 -1.989 3.318; H 0.840 -3.830 2.004; H -1.261 -2.660 1.904"}}, "rates": {"method": "Transition-state theory for this one path, with no tunnelling or recrossing, for a free precursor molecule in 100 Pa of the co-reactant. It's capped where the step or its reverse would outrun the collisions of hard spheres 5 Å across. It's the forward rate alone, in the high-pressure limit, so a small molecule at a reactor's pressure can be far slower, and a surface far faster. The rates aren't checked against measurements, and an error of 10 kJ/mol changes one 8-fold at 300 °C. The methods share their entropies, whose error can be tenfold too, and isn't in the spread.", "200 °C": {"log10_of_the_rate_per_s": {"ωB97M-V": -8.2, "PBE0-D3(BJ)": -6.6, "r²SCAN-D4": -7.9, "ωB97M(2)": -8.4}, "spread_across_methods_in_powers_of_ten": 1.9, "in_ωB97M-V": {"set_by": "the saddle", "ΔH_kJ_per_mol": 91, "log10_of_the_prefactor_of_exp(−ΔH/RT)_per_s": 1.8}}, "300 °C": {"log10_of_the_rate_per_s": {"ωB97M-V": -6.3, "PBE0-D3(BJ)": -5.0, "r²SCAN-D4": -6.2, "ωB97M(2)": -6.6}, "spread_across_methods_in_powers_of_ten": 1.5, "in_ωB97M-V": {"set_by": "the saddle", "ΔH_kJ_per_mol": 91, "log10_of_the_prefactor_of_exp(−ΔH/RT)_per_s": 2.0}}, "400 °C": {"log10_of_the_rate_per_s": {"ωB97M-V": -5.0, "PBE0-D3(BJ)": -3.9, "r²SCAN-D4": -4.9, "ωB97M(2)": -5.2}, "spread_across_methods_in_powers_of_ten": 1.3, "in_ωB97M-V": {"set_by": "the saddle", "ΔH_kJ_per_mol": 92, "log10_of_the_prefactor_of_exp(−ΔH/RT)_per_s": 2.1}}}, "species": [{"species": "Mo(NtBu)2(StBu)2", "name": "bis(tert-butanethiolato)bis(tert-butylimido)molybdenum", "formula": "C16H36MoN2S2", "spin": "singlet", "starts_relaxed": {"by the learned potential": 48, "by DFT, until clearly higher": 2}, "in_PBE0-D3(BJ)": {"bonds_to_the_centre": [{"ligand": "NtBu", "count": 2, "distances_Å": {"Mo–N": 1.728}, "bond_order": 1.85, "relaxed_force_constant_N_per_m": 673, "ligand's_intrinsic_charge_e": -0.3}, {"ligand": "StBu", "count": 2, "distances_Å": {"Mo–S": 2.333}, "bond_order": 0.9, "relaxed_force_constant_N_per_m": 207, "ligand's_intrinsic_charge_e": -0.27}], "angles_degrees": {"N–Mo–N": [114], "N–Mo–S": [102, 111], "S–Mo–S": [118]}, "centre's_charge_e": {"intrinsic": 1.13, "Bader": 2.03}, "dipole_moment_D": 1.69, "highest_filled_level_eV": -6.13, "orbital_gap_eV": 4.66, "zero_point_energy_kJ_per_mol": 1315.7, "entropy_at_298_K_J_per_mol_K": 770, "strongest_harmonic_infrared_bands_[cm⁻¹,km/mol]": [[1186, 176], [1267, 291], [1318, 149], [3045, 198], [3135, 155]], "atoms_Å": "Mo 0.000 0.000 0.000; C 2.840 1.646 -2.420; C 1.319 1.497 -2.400; C 0.844 0.729 -3.630; C 0.663 2.876 -2.342; N 0.953 0.775 -1.215; H 3.325 0.670 -2.459; H 3.181 2.163 -1.522; H 3.152 2.222 -3.293; H 1.146 1.249 -4.542; H -0.243 0.640 -3.626; H 1.271 -0.275 -3.644; H 0.944 3.466 -3.217; H -0.423 2.781 -2.317; H 0.978 3.408 -1.444; C -2.653 -1.278 -2.353; C -2.859 -0.267 -1.226; C -3.157 1.117 -1.796; C -3.999 -0.725 -0.317; N -1.657 -0.211 -0.444; H -1.835 -0.966 -3.001; H -2.406 -2.258 -1.942; H -3.562 -1.368 -2.951; H -4.088 1.100 -2.364; H -2.352 1.436 -2.459; H -3.251 1.850 -0.993; H -4.157 -0.015 0.495; H -4.926 -0.810 -0.888; H -3.768 -1.698 0.118; C 3.157 -1.106 1.002; C 2.532 -2.276 0.260; C 2.967 -2.289 -1.195; C 2.905 -3.587 0.939; S 0.682 -2.207 0.327; H 4.245 -1.224 1.021; H 2.934 -0.158 0.509; H 2.797 -1.050 2.029; H 2.540 -3.143 -1.724; H 4.058 -2.354 -1.257; H 2.646 -1.377 -1.698; H 2.440 -4.437 0.436; H 3.990 -3.720 0.905; H 2.590 -3.592 1.983; C -0.690 1.800 4.298; C -1.154 1.164 2.994; C -1.384 -0.325 3.190; C -2.417 1.845 2.493; S 0.214 1.486 1.787; H -0.492 2.866 4.169; H 0.221 1.324 4.664; H -1.468 1.685 5.058; H -0.465 -0.832 3.485; H -1.755 -0.793 2.277; H -2.132 -0.480 3.974; H -3.233 1.687 3.206; H -2.264 2.918 2.377; H -2.717 1.433 1.530"}}, {"species": "SiH4", "name": "silane", "formula": "H4Si", "smiles": "[SiH4]", "spin": "singlet"}, {"species": "Mo(NtBu)2H(StBu)", "name": "(tert-butanethiolato)bis(tert-butylimido)hydridomolybdenum", "formula": "C12H28MoN2S", "spin": "singlet", "starts_relaxed": {"by the learned potential": 48, "by DFT, until clearly higher": 2}, "in_PBE0-D3(BJ)": {"bonds_to_the_centre": [{"ligand": "NtBu", "count": 2, "distances_Å": {"Mo–N": 1.721}, "bond_order": 1.92, "relaxed_force_constant_N_per_m": 690, "ligand's_intrinsic_charge_e": -0.27}, {"ligand": "H", "count": 1, "distances_Å": {"Mo–H": 1.713}, "bond_order": 0.78, "relaxed_force_constant_N_per_m": 203, "ligand's_intrinsic_charge_e": -0.24}, {"ligand": "StBu", "count": 1, "distances_Å": {"Mo–S": 2.327}, "bond_order": 0.92, "relaxed_force_constant_N_per_m": 209, "ligand's_intrinsic_charge_e": -0.27}], "angles_degrees": {"H–Mo–N": [101], "H–Mo–S": [117], "N–Mo–N": [114], "N–Mo–S": [108, 115]}, "centre's_charge_e": {"intrinsic": 1.11, "Bader": 2.0}, "dipole_moment_D": 2.43, "highest_filled_level_eV": -6.73, "orbital_gap_eV": 5.0, "zero_point_energy_kJ_per_mol": 1009.1, "entropy_at_298_K_J_per_mol_K": 647, "strongest_harmonic_infrared_bands_[cm⁻¹,km/mol]": [[1270, 302], [1324, 136], [1894, 140], [3047, 129], [3139, 172]], "atoms_Å": "Mo 0.000 0.000 0.000; C 3.153 -2.125 -0.681; C 2.237 -2.106 0.541; C 1.771 -3.521 0.879; C 2.954 -1.486 1.737; N 1.075 -1.326 0.224; H 4.037 -2.733 -0.478; H 3.473 -1.113 -0.934; H 2.631 -2.543 -1.542; H 2.627 -4.155 1.115; H 1.236 -3.956 0.034; H 1.099 -3.504 1.738; H 2.281 -1.420 2.592; H 3.305 -0.483 1.494; H 3.816 -2.096 2.016; C 2.993 2.260 -0.320; C 1.739 2.544 0.504; C 2.065 2.511 1.996; C 1.155 3.903 0.123; N 0.750 1.542 0.220; H 3.749 3.028 -0.141; H 3.412 1.290 -0.053; H 2.752 2.247 -1.383; H 2.454 1.534 2.282; H 1.172 2.710 2.590; H 2.814 3.269 2.233; H 0.896 3.922 -0.936; H 0.252 4.106 0.701; H 1.878 4.697 0.319; H -0.225 -0.029 -1.698; C -2.893 1.939 0.132; C -2.795 1.234 1.476; C -4.184 0.856 1.975; C -2.086 2.113 2.492; S -1.885 -0.376 1.312; H -3.361 1.299 -0.616; H -1.907 2.237 -0.231; H -3.497 2.846 0.236; H -4.131 0.339 2.934; H -4.782 1.762 2.106; H -4.695 0.207 1.263; H -1.085 2.368 2.143; H -1.999 1.610 3.456; H -2.650 3.039 2.635"}}, {"species": "SiH3(StBu)", "name": "(tert-butanethiolato)silane", "formula": "C4H12SSi", "spin": "singlet", "starts_relaxed": {"by the learned potential": 24, "by DFT, until clearly higher": 2}, "in_PBE0-D3(BJ)": {"bonds_to_the_centre": [{"ligand": "H", "count": 3, "distances_Å": {"Si–H": 1.483}, "bond_order": 0.96, "relaxed_force_constant_N_per_m": 286, "ligand's_intrinsic_charge_e": -0.1}, {"ligand": "StBu", "count": 1, "distances_Å": {"Si–S": 2.125}, "bond_order": 1.01, "relaxed_force_constant_N_per_m": 247, "ligand's_intrinsic_charge_e": -0.18}], "angles_degrees": {"H–Si–H": [108, 109, 110], "H–Si–S": [104, 112, 113]}, "centre's_charge_e": {"intrinsic": 0.55, "Bader": 2.68}, "dipole_moment_D": 1.8, "highest_filled_level_eV": -6.87, "orbital_gap_eV": 6.63, "zero_point_energy_kJ_per_mol": 390.0, "entropy_at_298_K_J_per_mol_K": 388, "strongest_harmonic_infrared_bands_[cm⁻¹,km/mol]": [[910, 238], [928, 91], [1190, 53], [2206, 179], [2235, 91]], "atoms_Å": "Si 0.000 0.000 0.000; H 0.232 -1.445 -0.241; H 1.201 0.586 0.650; H -1.151 0.177 0.925; C -0.960 3.197 -2.982; C -0.958 2.540 -1.609; C -2.365 2.520 -1.032; C 0.000 3.266 -0.680; S -0.385 0.802 -1.929; H -1.615 2.664 -3.674; H 0.044 3.222 -3.408; H -1.323 4.225 -2.893; H -2.392 2.023 -0.061; H -2.721 3.546 -0.896; H -3.053 2.002 -1.700; H 1.021 3.237 -1.064; H -0.001 2.834 0.323; H -0.305 4.312 -0.586"}}], "run_times": ["search over shapes, conformers and spins, with the learned potential OrbMol-v2, 4 runs (5 to 57 atoms): 10 to 1,208 s each on 4 vCPUs (AMD EPYC).", "PBE0-D3(BJ) relaxations and vibrations, in the DFT code (57 atoms): 1,027 s on 32 vCPUs (AMD EPYC).", "single points in four functionals, with PBE0's charges and bond orders, in the DFT code, 2 runs (57 to 62 atoms): 518 to 620 s each on 32 vCPUs (AMD EPYC).", "PBE0-D3(BJ) relaxations and vibrations, in the DFT code (5 atoms): 10 s on 4 vCPUs (AMD EPYC).", "single points in four functionals, with PBE0's charges and bond orders, in the DFT code (5 atoms): 12 s on 4 vCPUs (AMD EPYC).", "PBE0-D3(BJ) relaxations and vibrations, in the DFT code (44 atoms): 647 s on 16 vCPUs (AMD EPYC).", "single points in four functionals, with PBE0's charges and bond orders, in the DFT code (44 atoms): 303 s on 16 vCPUs (AMD EPYC).", "PBE0-D3(BJ) relaxations and vibrations, in the DFT code (18 atoms): 73 s on 8 vCPUs (AMD EPYC).", "single points in four functionals, with PBE0's charges and bond orders, in the DFT code (18 atoms): 77 s on 8 vCPUs (AMD EPYC).", "PBE0 single points without and with spin–orbit coupling, in the DFT code, 2 runs (44 to 57 atoms): 38 to 89 s each on 16 vCPUs (AMD EPYC).", "PBE0 single points without and with spin–orbit coupling, in the DFT code, 2 runs (5 to 18 atoms): 2 to 14 s each on 4 vCPUs (AMD EPYC).", "search for the saddle point, with the learned potential OrbMol-v2 (62 atoms): 5,905 s on 4 vCPUs (AMD EPYC).", "PBE0-D3(BJ) saddle search and vibrations, in the DFT code (62 atoms): 1,111 s on 32 vCPUs (AMD EPYC).", "PBE0 single points without and with spin–orbit coupling, in the DFT code (62 atoms): 48 s on 32 vCPUs (AMD EPYC)."]}